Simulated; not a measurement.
{"formula": "LaCuO2", "space_group": "R-3m", "property": "relaxed structure and ground state", "method": {"name": "PBEsol", "program": "dft", "in_general": "The crystal is relaxed with density functional theory in a plane-wave PAW code, using PBEsol, a GGA functional, with spin. DFT starts from a learned potential's guess (PET-MAD or PET-OMat) where that lies near the starting structure, and from the starting structure too where the guess goes far. A few collinear magnetic orders are tried wherever a moment survives, and the relaxation keeps the starting symmetry unless such an order lowers it. All this is at 0 K, for perfectly ordered crystals, without zero-point energy, spin–orbit coupling, a Hubbard U or long-range dispersion forces."}, "structure": {"cell": {"a": 3.824, "c": 16.756}, "sites": [["La", "3a", 0, 0, 0], ["Cu", "3b", 0, 0, 0.5], ["O", "6c", 0, 0, 0.3933]], "relaxed_in": "PBEsol", "starting_structure": "a measured one from the Crystallography Open Database", "before_relaxation": {"space_group": "R-3m", "cell": {"a": 3.83, "c": 17.1}, "sites": [["La", "3a", 0, 0, 0], ["Cu", "3b", 0, 0, 0.5], ["O", "6c", 0, 0, 0.392]]}}, "values": {"volume_Å3_per_atom": 17.68, "density_g_per_cm3": 5.5, "formation_energy_eV_per_atom": -2.313, "band_gap_eV": 2.38, "least_direct_gap_eV": 2.38, "magnetic_order": "none"}, "measured": ["Measured at an unlisted temperature: a = 3.830 Å and c = 17.100 Å (Haas and Kordes, Zeitschrift für Kristallographie 129, 259, 1969; COD 9008169). The relaxed volume is 2.3% smaller. In the measured cell, the relaxed fractional coordinates put every atom within 0.03 Å of its measured place."], "notes_on_the_results": {"notes": ["Relaxed LaCuO₂: space group R-3m, 4 atoms in the primitive cell, 17.68 Å³ per atom, 5.50 g/cm³", "Neighbours: La has 6 O at 2.43 Å. Cu has 2 O at 1.79 Å (180° apart). O has 1 Cu at 1.79 Å and 3 La at 2.43 Å. The shortest La–Cu distance is 3.56 Å, La–La 3.82 Å and Cu–Cu 3.82 Å.", "Formation energy: −2.313 eV per atom, from double hcp La (space group P6_3/mmc), fcc Cu (space group Fm-3m) and O₂ molecules.", "Magnetism: no moments survive from a start with parallel spins.", "Band gap (PBEsol): 2.38 eV, direct, at the zone-boundary point k = (0.5, 0, 0.5). The valence bands are as high at the zone-boundary point k = (0, 0, 1.5), to within 0.01 eV. Here k is in the reciprocal axes of the conventional cell."]}, "run_times": {"this_calculation": ["PBEsol single point, 2 runs (4 atoms): 4 s (196 k-points, spin-polarised) and 4 s (675 k-points) on 4 vCPUs (AMD EPYC).", "PBEsol relaxation (4 atoms, 196 k-points, 5 steps): 4 s on 4 vCPUs (AMD EPYC).", "PBEsol single point with band energies, 2 runs (4 atoms, 196 k-points): 3 s (bands at 8 k-points) and 4 s (bands at 99 k-points) on 4 vCPUs (AMD EPYC).", "Together these used 76 vCPU-seconds."]}}